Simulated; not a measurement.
{"formula": "C8H10CdCl2N4", "space_group": "Pc", "property": "surface energy and band edges", "of": {"face": "(1 0 1)", "terminations": ["2 H (out of 3 H), with Cl (out of HCl) at 0.14 Å, 2 C (out of C2H) at 0.71 Å, H at 1.51 Å, 2 N at 1.84 Å, CdC (out of CdC2N) at 2.25 Å, CH (out of C2H) at 2.52 Å, 2 H (out of 3 H) at 2.74 Å, Cl (out of HCl) at 2.88 Å, H at 3.18 Å, Cl at 3.28 Å, 2 C (out of C2H) at 3.45 Å, CN at 3.75 Å and H at 4.25 Å beneath it as cut", "H, with H (out of C2H) at 0.71 Å, C at 1.03 Å, H (out of HCl) at 1.19 Å, H (out of 3 H) at 1.42 Å, C (out of C2H) at 1.52 Å, CN (out of CdC2N) at 1.82 Å, H at 2.37 Å, H at 2.74 Å, CN at 3.07 Å, H (out of C2H) at 3.45 Å, Cl at 3.55 Å, H at 3.65 Å, C at 3.77 Å, H (out of HCl) at 3.93 Å, H (out of 3 H) at 4.16 Å and C2H at 4.29 Å beneath it as cut"]}, "method": {"name": "r²SCAN+rVV10 on a slab", "program": "dft"}, "notes": ["The cut isn't flat, but goes round some atoms.", "The cut breaks no bond between nearest neighbours.", "The slab's two sides differ, so its energy and stress are their means, and any pair of numbers is in the order of the terminations.", "The slab is bare and stoichiometric. A learned potential (PET-OMat) chose its cut.", "The remaining notes are on the crystal's structure and ground state.", "The gap in r²SCAN+rVV10 is typically 20 to 30% too narrow, by our tests."], "caution": "Some of these results are doubtful; see the notes after them.", "values": {"mean_surface_energy_J_per_m2": null, "ionisation_energy_eV": null, "electron_affinity_eV": null}, "structure": {"cell": {"a": 8.239, "b": 5.765, "c": 12.802, "beta": 112.96}, "sites": [["Cd", "2a", -0.0042, 0.0035, -0.0039], ["C", "2a", 0.0728, 0.4614, 0.8681], ["C", "2a", 0.1992, 0.2331, 0.2818], ["C", "2a", 0.3087, 0.2602, 0.9583], ["C", "2a", 0.3587, 0.4459, 0.9116], ["C", "2a", 0.6065, 0.4206, 0.2337], ["C", "2a", 0.6656, 0.2342, 0.3043], ["C", "2a", 0.7518, 0.2495, 0.6778], ["C", "2a", 0.8937, 0.4478, 0.3264], ["N", "2a", 0.1307, 0.2703, 0.9305], ["N", "2a", 0.2091, 0.4295, 0.355], ["N", "2a", 0.7511, 0.4465, 0.7485], ["N", "2a", 0.8444, 0.252, 0.3614], ["H", "2a", 0.0672, 0.1601, 0.2513], ["H", "2a", 0.2259, 0.2931, 0.2093], ["H", "2a", 0.2946, 0.1013, 0.328], ["H", "2a", 0.3886, 0.1229, 0.0105], ["H", "2a", 0.4849, 0.4952, 0.9118], ["H", "2a", 0.4774, 0.4722, 0.175], ["H", "2a", 0.5932, 0.0895, 0.3181], ["H", "2a", 0.6275, 0.157, 0.6542], ["H", "2a", 0.7675, 0.3123, 0.6019], ["H", "2a", 0.8596, 0.1334, 0.7243], ["Cl", "2a", 0.239, 0.2146, 0.6327], ["Cl", "2a", 0.7688, 0.2193, 0.031]], "relaxed_in": "r²SCAN+rVV10", "starting_structure": "a measured one from the Crystallography Open Database", "slab": {"atoms": 200, "thickness_A": 21.9, "surface_cell": {"a": 5.76, "b": 17.72, "gamma": 90.0}}}, "ground_state": {"method": "r²SCAN+rVV10", "program": "dft", "energy_above_hull_meV_per_atom": 193, "magnetic_order": "none"}, "notes_on_the_results": {"notes": ["As cut, the slab has an electric field inside, from a polar cut or from charge that passes between its sides, and it wasn't relaxed. Another termination of this face needn't have one. Such a field tilts a slab's levels, and makes its energy depend on its thickness. So its figures are unreliable, and none is given as a value.", "The remaining notes are on the crystal's structure and ground state.", "The crystal's relaxation moved far from the starting structure.", "Its volume ends 6% smaller and its cell's c ends 16% shorter than in the measured structure from which it began. The calculation leaves out thermal and zero-point expansion."], "on_the_method": {"known_error": "None applies, since it gives no value."}}, "run_times": {"this_property": ["The learned potential PET-OMat, first guess at the structure, which DFT may not use (50 atoms): 18 s on 4 vCPUs (Intel Xeon).", "The learned potential PET-OMat, screening and relaxations of candidate slabs, 9 runs: from 11 s (at most 128 atoms) to 17 min (at most 200 atoms, 9 faces) on 16 vCPUs, summing to 60 min.", "r²SCAN+rVV10 single point, 21 runs: from 11 s (50 atoms, 30 k-points) to 8.7 min (200 atoms, 40 k-points, cell with vacuum) on 16 vCPUs, summing to 35 min.", "r²SCAN+rVV10 relaxation in a fixed cell, 2 runs (150 atoms, 4 k-points, cell with vacuum): 2.5 min (15 steps) and 3.6 min (21 steps) on 16 vCPUs (AMD EPYC).", "r²SCAN+rVV10 single point with band energies (50 atoms, 12 k-points, bands at 1 k-point): 8 s on 16 vCPUs (AMD EPYC).", "HSE06 single point with band energies (50 atoms, 12 k-points, bands at 2 k-points): 29 s on 16 vCPUs (AMD EPYC).", "Together these used 27 vCPU-hours.", "These runs were for 7 cuts of its faces together."]}}